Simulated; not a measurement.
{"formula": "Ca3CrN4", "space_group": "Pnma", "property": "elastic stiffness", "method": {"name": "r²SCAN, from the stresses under small strains with the atoms relaxed, at 0 K", "program": "dft", "known_error": "In our tests of r²SCAN on semiconductors and insulators without moments, the bulk modulus was typically 6% from the measured one (167 crystals), and the shear modulus 4%, mostly too high (57)."}, "notes": ["The remaining notes are on the crystal's structure and ground state.", "The gap in r²SCAN is typically 20 to 30% too narrow, by our tests."], "caution": "Some of these results are doubtful; see the notes after them.", "values": {"bulk_modulus_GPa": null, "shear_modulus_GPa": null, "young_modulus_GPa": null, "poisson_ratio": null, "elastically_stable": null, "elastic_constants_GPa": null, "density_g_per_cm3": 3.5}, "structure": {"cell": {"a": 7.024, "b": 8.342, "c": 7.388}, "sites": [["Ca", "4c", 0.1451, 0.25, 0.0559], ["Ca", "8d", 0.0583, 0.5442, 0.28], ["Cr", "4c", 0.2127, 0.25, 0.5089], ["N", "4c", 0.1925, 0.25, 0.7454], ["N", "4c", 0.4879, 0.25, 0.0826], ["N", "8d", 0.1686, 0.5773, 0.9488]], "relaxed_in": "r²SCAN", "starting_structure": "a calculated one from the Alexandria database"}, "ground_state": {"method": "r²SCAN", "program": "dft", "energy_above_hull_meV_per_atom": 61, "magnetic_order": "none"}, "notes_on_the_results": {"notes": ["A strain of about 1% moves atoms by up to 0.26 Å, too far for the stresses to be taken as linear in it, so there are no reliable elastic constants. The crystal is very soft along that motion, or unstable. Atoms of the site Ca1, counting that element's sites in the structure's order, move furthest, one of them roughly along b, under the strain ε₁ = −1%, ε₄ = −1.5% (x along a and y in the plane of a and b).", "A linear fit to the stresses all the same gives, in GPa, C₁₁ = 205, C₁₂ = 83.4, C₁₃ = 59.4, C₂₂ = 126, C₂₃ = 94.9, C₃₃ = 120, C₄₄ = −101, C₅₅ = 36.9, C₆₆ = 44.3 (atoms relaxed under strains of about 1%, x along a and y in the plane of a and b). By those the crystal would be mechanically unstable, but such a fit can't show that it is. These numbers may be far off, and don't count as results.", "The remaining notes are on the crystal's structure and ground state.", "The crystal lies 61 meV per atom above another structure of this formula, one built by analogy with a form of Sr₃CrN₄, in space group Pbca."]}, "run_times": {"this_property": ["r²SCAN relaxation in a fixed cell for the elastic constants, 6 runs (32 atoms, 48 k-points): from 33 s (5 steps) to 39 s (7 steps) on 16 vCPUs (AMD EPYC), summing to 3.6 min."]}}